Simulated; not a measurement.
{"material": "amorphous SiO₂/largely crystalline HfO₂ with an oxide layer of 75% Sr and 25% Zr", "family": "dipole layers between amorphous silica and largely crystalline hafnia", "design": {"dopant": "Sr", "codopant": "Zr", "share": 25}, "added_cations_1e14_per_cm2": {"Sr": 5.44, "Zr": 1.81}, "method": "Learned potentials made this structure. NEP89 quenched the two films, and PET-MAD relaxed them, and then, with every mass set to 25 u, melted the middle of the stack at 5000 K, held it at 3200 K for 4.5 ps, cooled it to 1400 K in 9 ps and then to 100 K, and relaxed it. r²SCAN at 500 eV (PAW, Γ point, dipole correction) then relaxed it for up to 12 steps, towards 0.12 eV/Å. Atoms tagged 0 stayed where the potentials put them, and those tagged 2 moved as one body. The undoped stacks' and crystalline oxides' values were calculated beforehand in the DFT code, with the same PAW files. A threshold shift is the vacuum step of a blank, which is the same stack with a layer of HfO₂, less this stack's.", "check_against_measurements": "This method missed its check: for six elements, differences between mean shifts were 0.32 V off, where 0.25 was allowed and predicting no change gives 0.44. That supports a large change's direction, and not its size. The other quantities are unchecked. Measured with Sr alone, in other stacks: the most negative of five caps of unknown dose (Kirsch et al., Applied Physics Letters, 2008), whose shifts were 0.25 to 0.6 V in size (Sivasubramani et al., VLSI Symposium 2007). No measured shift was compared for Zr.", "limits": "There is no silicon channel, gate metal or fixed charge, and the layer was put at the interface by hand. The potentials have no explicit long-range electrostatics. PET-MAD's energies favour large dipoles more than r²SCAN's do, so it probably exaggerates differences between layers. The slab's free faces can set its gap. The melt's height is fixed by an assumed volume for each oxide, which the added thickness mostly repeats.", "note": "This is one small glass. Its step scatters from glass to glass by 0.6 to 1.2 V, depending on the layer, so only the mean of many is a prediction. A state's shares are as the DFT code divides it among the atoms, and another division would give other shares.", "zero_of_the_shifts": "The blank only adds HfO₂ to HfO₂, which should shift nothing, yet its vacuum step lies 0.26 ± 0.05 V from that of the stack with no layer, for an unknown cause. So the zero of these shifts is unsure by about that much, and those from the blank were mostly more negative than the measured ones.", "threshold_shift_of_all_cells_V": {"mean": -1.057, "standard_error": 0.075, "cells": 128, "mean_from_the_stack_with_no_layer": -0.793}, "r2SCAN": {"vacuum_step_hafnia_less_silica_eV": 0.111, "slab_gap_eV": 3.711, "highest_filled_state_shares": {"O": 0.95, "Si": 0.0, "Hf": 0.05, "Sr": 0.0, "Zr": 0.0}, "lowest_empty_state_shares": {"O": 0.62, "Si": 0.26, "Hf": 0.02, "Sr": 0.1, "Zr": 0.0}, "threshold_shift_V": -1.401, "largest_force_left_eV_per_angstrom": 0.121, "dopants": {"Sr": {"effective_coordination_number": 5.06, "oxygen_bond_angstrom": 2.52, "share_of_its_oxygens_on_Si": 0.43, "share_of_its_oxygens_on_Hf": 0.61}, "Zr": {"effective_coordination_number": 5.85, "oxygen_bond_angstrom": 2.111, "share_of_its_oxygens_on_Si": 0.08, "share_of_its_oxygens_on_Hf": 0.92}}, "Si_O_Si_bridges": 44, "oxygens_on_one_Si": 7, "O_O_bonds": 0}, "structure_from_the_learned_potentials": {"cell_angstrom": [10.5, 10.5, 29.0], "elements": "O Si O Si O O O Si Si Si Si O O O O O O O Si O O O O O O O O Si Si O O O Si Si Si Si O O O O O Si O Si Si O O Si O O O Si Si Si O O Si O O O O O O O O O O Si Si O O Si O O O Hf Hf O O O O Hf Hf O O Hf O O O Hf Hf O Hf O O O O O O Hf Hf Hf O Hf Hf O O O O O O O O O Hf Hf Hf O O O O Hf Hf O O O Hf O O Hf O Hf Hf O Hf O O O O Hf O O O O Sr O Sr Sr O O O Zr O Sr Sr Sr O O O Zr O O", "tags": "000111001000100001110011001000101100001100001110000111111100111110111110122111221122221221111121112222111211111111122221222222111121212122122222111111111111111111", "positions_angstrom": [[5.39, 8.342, 5.71], [2.246, 3.444, 5.794], [2.34, 6.485, 7.778], [2.18, 8.69, 11.512], [9.168, 5.221, 10.606], [6.664, 10.301, 14.173], [1.194, 2.421, 5.076], [0.856, 8.887, 6.292], [7.776, 4.799, 9.924], [4.861, 2.137, 6.408], [2.404, 6.354, 6.148], [0.125, 1.775, 7.401], [9.237, 9.774, 10.542], [1.341, 10.381, 5.854], [5.27, 7.155, 8.025], [6.27, 3.005, 6.42], [5.158, 4.375, 8.268], [3.312, 3.874, 9.959], [1.692, 1.124, 11.071], [6.631, 7.493, 12.704], [3.773, 2.955, 5.501], [7.704, 4.504, 8.304], [9.105, 10.162, 13.418], [5.041, 5.678, 11.788], [3.962, 6.274, 5.78], [1.108, 8.76, 7.89], [2.381, 7.955, 10.072], [6.443, 4.4, 7.273], [5.823, 9.786, 6.323], [7.312, 9.922, 5.734], [6.988, 1.085, 11.997], [1.628, 7.661, 5.554], [4.756, 4.616, 12.966], [6.356, 2.491, 11.463], [0.986, 2.712, 8.381], [5.941, 8.342, 8.881], [6.418, 5.698, 6.281], [5.719, 9.681, 7.952], [2.632, 10.283, 11.179], [1.101, 9.957, 14.246], [4.353, 1.982, 7.959], [0.433, 1.247, 5.898], [5.031, 0.62, 5.85], [8.786, 10.09, 6.287], [0.166, 10.041, 12.923], [5.453, 8.177, 10.437], [3.15, 8.079, 12.604], [1.553, 7.498, 8.791], [9.752, 8.802, 6.024], [9.444, 0.815, 5.435], [1.853, 4.984, 5.458], [2.517, 3.891, 11.388], [0.138, 5.168, 10.022], [6.075, 6.866, 11.374], [0.394, 0.856, 11.981], [2.422, 2.347, 11.831], [7.81, 0.706, 13.454], [5.295, 2.26, 10.258], [0.121, 3.906, 9.028], [8.699, 10.322, 7.902], [7.578, 8.253, 8.934], [6.873, 6.086, 10.209], [5.553, 3.198, 12.718], [0.312, 6.607, 9.317], [1.472, 1.679, 9.556], [2.088, 3.343, 7.392], [1.215, 4.828, 11.18], [8.601, 9.446, 9.221], [4.502, 3.131, 9.115], [7.414, 3.498, 10.816], [8.143, 2.075, 14.167], [5.295, 6.881, 6.423], [4.339, 0.538, 15.755], [7.73, 0.71, 23.92], [7.402, 9.46, 22.107], [4.617, 5.996, 19.718], [7.279, 0.784, 18.608], [0.782, 7.662, 20.236], [10.171, 0.715, 23.869], [4.874, 9.466, 21.91], [3.469, 0.732, 19.942], [2.006, 4.277, 18.71], [1.04, 4.21, 22.395], [2.48, 4.208, 23.922], [4.921, 7.714, 23.869], [8.876, 5.96, 23.495], [8.471, 6.072, 18.195], [7.73, 4.21, 23.924], [2.153, 2.46, 22.108], [9.82, 2.523, 19.836], [5.955, 9.682, 16.023], [0.768, 4.237, 20.305], [7.281, 4.304, 18.431], [0.757, 0.783, 20.197], [2.48, 0.709, 23.922], [8.433, 2.469, 18.314], [7.316, 0.698, 16.558], [5.976, 0.711, 20.229], [7.402, 2.461, 22.108], [3.625, 5.959, 23.496], [3.626, 9.458, 23.495], [6.29, 4.211, 22.397], [8.715, 7.724, 20.073], [9.85, 6.017, 19.785], [9.812, 9.467, 19.864], [2.152, 9.46, 22.107], [3.478, 4.266, 20.098], [4.454, 8.52, 15.201], [7.496, 4.163, 16.403], [0.581, 2.682, 18.235], [3.106, 2.57, 18.245], [8.741, 4.282, 19.97], [5.995, 4.249, 20.196], [5.822, 9.547, 18.153], [4.596, 2.509, 19.767], [1.039, 0.71, 22.396], [8.876, 2.46, 23.497], [10.171, 4.215, 23.866], [10.125, 2.467, 21.911], [5.98, 7.753, 20.19], [7.731, 7.71, 23.921], [1.04, 7.71, 22.394], [8.876, 9.46, 23.496], [2.48, 7.708, 23.92], [10.124, 9.469, 21.91], [10.124, 5.969, 21.91], [4.535, 9.523, 19.735], [0.573, 9.349, 18.345], [7.302, 8.146, 16.372], [1.933, 7.685, 18.393], [2.152, 5.958, 22.107], [1.909, 0.867, 18.505], [6.29, 7.71, 22.396], [5.898, 2.518, 18.23], [6.289, 0.709, 22.395], [3.468, 7.783, 19.802], [7.403, 5.959, 22.109], [10.171, 7.715, 23.866], [3.09, 9.618, 17.972], [3.625, 2.459, 23.497], [4.875, 2.466, 21.913], [4.92, 4.214, 23.868], [4.921, 0.711, 23.868], [4.874, 5.968, 21.912], [6.944, 6.197, 15.141], [8.426, 9.513, 18.334], [9.829, 9.323, 16.241], [9.378, 2.548, 16.154], [3.181, 5.896, 18.138], [3.141, 4.496, 12.761], [1.77, 8.002, 16.297], [7.283, 7.715, 18.523], [1.312, 0.645, 16.565], [3.003, 6.708, 14.612], [5.072, 9.518, 12.618], [5.829, 2.557, 15.629], [8.744, 0.754, 20.096], [4.964, 5.04, 14.482], [5.948, 5.997, 18.193], [2.675, 9.859, 15.818], [0.695, 5.924, 18.259], [0.637, 8.729, 12.035]]}, "structure_after_r2SCAN": {"cell_angstrom": [10.5, 10.5, 29.0], "elements": "O Si O Si O O O Si Si Si Si O O O O O O O Si O O O O O O O O Si Si O O O Si Si Si Si O O O O O Si O Si Si O O Si O O O Si Si Si O O Si O O O O O O O O O O Si Si O O Si O O O Hf Hf O O O O Hf Hf O O Hf O O O Hf Hf O Hf O O O O O O Hf Hf Hf O Hf Hf O O O O O O O O O Hf Hf Hf O O O O Hf Hf O O O Hf O O Hf O Hf Hf O Hf O O O O Hf O O O O Sr O Sr Sr O O O Zr O Sr Sr Sr O O O Zr O O", "tags": "000111001000100001110011001000101100001100001110000111111100111110111110122111221122221221111121112222111211111111122221222222111121212122122222111111111111111111", "positions_angstrom": [[5.39, 8.342, 5.71], [2.246, 3.444, 5.794], [2.34, 6.485, 7.778], [2.155, 8.756, 11.524], [9.135, 5.306, 10.558], [6.7, 10.626, 14.136], [1.194, 2.421, 5.076], [0.856, 8.887, 6.292], [7.726, 4.919, 9.907], [4.861, 2.137, 6.408], [2.404, 6.354, 6.148], [0.125, 1.775, 7.401], [8.743, 9.902, 10.648], [1.341, 10.381, 5.854], [5.27, 7.155, 8.025], [6.27, 3.005, 6.42], [5.158, 4.375, 8.268], [3.22, 3.927, 9.902], [1.696, 1.166, 10.974], [6.522, 7.682, 12.69], [3.773, 2.955, 5.501], [7.704, 4.504, 8.304], [9.045, 10.239, 13.265], [4.841, 5.946, 11.672], [3.962, 6.274, 5.78], [1.108, 8.76, 7.89], [2.34, 7.973, 10.094], [6.443, 4.4, 7.273], [5.823, 9.786, 6.323], [7.312, 9.922, 5.734], [6.932, 1.376, 12.031], [1.628, 7.661, 5.554], [4.62, 4.974, 12.935], [6.257, 2.753, 11.529], [0.986, 2.712, 8.381], [5.941, 8.342, 8.881], [6.418, 5.698, 6.281], [5.719, 9.681, 7.952], [2.628, 10.335, 11.151], [1.092, 10.485, 13.958], [4.353, 1.982, 7.959], [0.433, 1.247, 5.898], [5.031, 0.62, 5.85], [8.786, 10.09, 6.287], [0.08, 10.236, 12.723], [5.432, 8.331, 10.409], [3.109, 8.203, 12.65], [1.553, 7.498, 8.791], [9.752, 8.802, 6.024], [9.444, 0.815, 5.435], [1.853, 4.984, 5.458], [2.465, 3.937, 11.365], [0.108, 5.19, 9.998], [5.991, 7.034, 11.359], [0.248, 0.903, 11.595], [2.331, 2.391, 11.8], [7.868, 0.935, 13.366], [5.186, 2.398, 10.351], [0.121, 3.906, 9.028], [8.699, 10.322, 7.902], [7.578, 8.212, 8.818], [6.835, 6.209, 10.241], [5.56, 3.609, 12.75], [0.296, 6.612, 9.262], [1.62, 1.675, 9.442], [2.088, 3.343, 7.392], [1.155, 4.867, 11.173], [8.447, 9.494, 9.23], [4.44, 3.163, 9.114], [7.338, 3.645, 10.785], [8.57, 2.166, 14.05], [5.295, 6.881, 6.423], [4.12, 1.318, 15.351], [7.398, 1.783, 23.74], [7.07, 10.533, 21.927], [4.335, 7.03, 19.528], [6.975, 1.809, 18.476], [0.468, 8.738, 20.044], [9.839, 1.788, 23.69], [4.541, 10.54, 21.731], [3.137, 1.781, 19.714], [1.708, 5.299, 18.502], [0.708, 5.283, 22.216], [2.147, 5.282, 23.742], [4.588, 8.788, 23.689], [8.544, 7.033, 23.316], [8.195, 7.061, 18.039], [7.398, 5.283, 23.745], [1.821, 3.533, 21.928], [9.544, 3.544, 19.651], [5.73, 10.578, 15.923], [0.464, 5.276, 20.099], [7.002, 5.316, 18.305], [0.458, 1.841, 19.992], [2.148, 1.782, 23.742], [8.16, 3.47, 18.142], [6.813, 1.778, 16.401], [5.642, 1.741, 20.062], [7.07, 3.535, 21.929], [3.292, 7.033, 23.317], [3.293, 10.532, 23.316], [5.958, 5.285, 22.217], [8.437, 8.781, 19.886], [9.555, 7.042, 19.613], [9.535, 10.542, 19.679], [1.82, 10.533, 21.928], [3.149, 5.311, 19.893], [4.348, 9.217, 15.144], [7.106, 5.066, 16.268], [0.332, 3.675, 18.021], [2.882, 3.617, 17.95], [8.443, 5.297, 19.819], [5.675, 5.337, 20.027], [5.571, 10.524, 18.033], [4.257, 3.548, 19.625], [0.707, 1.783, 22.217], [8.544, 3.534, 23.318], [9.839, 5.289, 23.686], [9.793, 3.54, 21.732], [5.66, 8.782, 20.026], [7.399, 8.783, 23.742], [0.708, 8.784, 22.214], [8.543, 10.533, 23.316], [2.148, 8.782, 23.74], [9.792, 10.542, 21.73], [9.792, 7.042, 21.731], [4.232, 10.548, 19.566], [0.337, 10.46, 18.157], [7.118, 9.081, 16.326], [1.636, 8.729, 18.256], [1.82, 7.032, 21.928], [1.618, 1.873, 18.261], [5.958, 8.783, 22.216], [5.627, 3.553, 18.184], [5.957, 1.783, 22.216], [3.166, 8.792, 19.622], [7.071, 7.032, 21.93], [9.839, 8.788, 23.687], [2.866, 10.624, 17.779], [3.293, 3.532, 23.318], [4.543, 3.539, 21.734], [4.588, 5.287, 23.689], [4.589, 1.785, 23.688], [4.542, 7.042, 21.732], [6.58, 7.1, 15.155], [8.177, 10.601, 18.14], [9.551, 10.25, 16.031], [8.941, 3.51, 15.921], [2.917, 6.902, 17.858], [3.085, 4.54, 12.717], [1.486, 8.936, 16.189], [7.018, 8.741, 18.389], [1.154, 1.604, 16.255], [2.905, 7.37, 14.991], [4.998, 9.763, 12.658], [5.077, 3.514, 15.878], [8.426, 1.802, 19.969], [4.727, 5.585, 14.399], [5.668, 7.029, 17.999], [2.421, 10.733, 15.603], [0.423, 6.965, 18.095], [0.587, 8.844, 11.984]]}, "run_times": ["melt and quench of 2 cells with the learned potential PET-MAD, 64 runs (162 atoms): 3,407 to 6,170 s each on 4 vCPUs (AMD EPYC).", "r²SCAN relaxation, 128 runs (162 atoms): 111 to 1,262 s each on 16 vCPUs (AMD EPYC, Intel Xeon).", "HSE06 single point, 4 runs (162 atoms): 439 to 702 s each on 16 vCPUs (AMD EPYC)."]}